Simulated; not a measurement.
{"formula": "Pr(SO4)Cl", "space_group": "P2_1/c", "property": "surface energy and band edges", "of": {"face": "(0 1 0)", "termination": "O (out of SO2), with Cl at 1.00 Å, SO (out of SO2) at 1.38 Å, O at 1.99 Å, O at 2.22 Å, Pr at 2.30 Å, Pr at 3.19 Å, O at 3.27 Å, O at 3.49 Å and SO2 at 4.09 Å beneath it as cut"}, "method": {"name": "r²SCAN on a slab, with HSE06 for the band edges that are marked so", "program": "our DFT code", "known_error": "In our tests on ten faces, ionisation energies were on average 0.4 eV off in HSE06 and 0.8 in r²SCAN, and up to 1.1 and 1.7 too low (MgO), and seven faces' affinities 0.3 and 0.4 eV off on average, and up to 0.9 and 1.2; the surface energy is untested."}, "notes": ["The band edges are the crystal's own, and leave out the face's states in the gap.", "The cut isn't flat, but goes round some atoms.", "The cut breaks 7.6 Pr–O (2.46 to 2.54 Å) and 3.8 Pr–Cl (2.93 Å) bonds per nm², for the two new faces together.", "The band edges leave out the 4f levels of Pr, which may really lie in the gap and set the ionisation energy or the affinity.", "The slab is bare and stoichiometric. A learned potential (PET-OMat) chose its cut and starting positions, from which r²SCAN relaxed it, with its middle held. A reconstruction may have been missed.", "The remaining notes are on the crystal's structure and ground state.", "Pr is calculated as trivalent, with its 4f electrons held in the core, so their moment and levels are left out. Its PAW file is pslibrary's, regenerated with an added f projector that was set by agreement with VASP.", "Pr's filled 4f level can really lie above the anions' bands, and narrow the gap greatly.", "The gap in r²SCAN is usually too narrow, unless a real 4f level lies inside it."], "values": {"surface_energy_J_per_m2": 0.68, "ionisation_energy_eV": 8.87, "electron_affinity_eV": 3.54, "ionisation_energy_hse06_eV": 9.52, "electron_affinity_hse06_eV": 3.25, "gap_at_face_eV": 4.54, "filled_surface_states_above_valence_top_eV": 0.79, "tensile_surface_stress_averaged_over_directions_N_per_m": 1.4, "outer_atoms_move_out_from_slab_middle_A": {"O": -0.01}}, "structure": {"cell": {"a": 6.702, "b": 8.12, "c": 8.584, "beta": 114.07}, "sites": [["Pr", "4e", 0.1141, 0.1954, 0.2243], ["S", "4e", 0.278, 0.583, 0.0652], ["Cl", "4e", 0.2324, 0.0358, 0.9717], ["O", "4e", 0.1273, 0.6854, 0.112], ["O", "4e", 0.1768, 0.5821, 0.8726], ["O", "4e", 0.2892, 0.0877, 0.6236], ["O", "4e", 0.494, 0.6573, 0.1266]], "relaxed_in": "r²SCAN", "starting_structure": "a calculated one from the Materials Project", "slab": {"atoms": 84, "thickness_A": 24.4, "surface_cell": {"a": 6.7, "b": 8.47, "gamma": 112.2}}}, "ground_state": {"method": "r²SCAN", "program": "our DFT code", "energy_above_hull_meV_per_atom": 0, "magnetic_order_without_4f_moments": "none"}, "notes_on_the_results": {"notes": ["Another cut of this face gives 0.62 J/m²."]}, "run_times": {"this_property": ["The learned potential PET-OMat, first guess at the structure, which DFT may not use (28 atoms): 11 s on 4 vCPUs (AMD EPYC).", "The learned potential PET-OMat, screening and relaxations of candidate slabs, 3 runs (at most 128 atoms): from 2.6 min (1 face) to 13 min (13 faces) on 16 vCPUs, summing to 19 min.", "Our DFT code, r²SCAN relaxation in a fixed cell, 8 runs (cell with vacuum): from 30 s (56 atoms, 6 k-points, 9 steps) to 96 s (140 atoms, 4 k-points, 7 steps) on 16 vCPUs, summing to 6.5 min.", "Our DFT code, r²SCAN single point, 11 runs (cell with vacuum): from 10 s (56 atoms, 4 k-points) to 58 s (140 atoms, 4 k-points) on 16 vCPUs (AMD EPYC), summing to 4.7 min.", "Our DFT code, r²SCAN single point, 4 runs: from 18 s (28 atoms, 3×3×3 k-mesh) to 40 s (56 atoms, 4 k-points, cell with vacuum) on 4 vCPUs, summing to 1.7 min.", "Our DFT code, r²SCAN single point with band energies, 4 runs (cell with vacuum): from 57 s (84 atoms, 9 k-points, bands at 20 k-points) to 2.6 min (140 atoms, 4 k-points, bands at 14 k-points) on 16 vCPUs (AMD EPYC), summing to 5.8 min.", "Our DFT code, r²SCAN single point with band energies (28 atoms, 20 k-points, bands at 1 k-point): 11 s on 4 vCPUs (Intel Xeon).", "Our DFT code, HSE06 single point with band energies (28 atoms, 20 k-points, bands at 2 k-points): 3.3 min on 16 vCPUs (AMD EPYC).", "Our DFT code, HSE06 single point (84 atoms, 4 k-points, cell with vacuum): 92 min on 32 vCPUs (AMD EPYC).", "Our DFT code, HSE06 single point, 3 runs (56 atoms, 4 k-points, cell with vacuum): 11 to 56 min each on 16 vCPUs (AMD EPYC), summing to 81 min.", "Together these used 81 vCPU-hours.", "These runs were for 4 cuts of its faces together."]}}